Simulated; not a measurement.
{"title": "Diffusion of Rh through C49 TiSi₂, by Si vacancies", "series": ["Guests in C49 TiSi₂, on the Si site", "Rh in silicides, on a non-metal's site"], "method": "Plane-wave PAW DFT in our DFT code, in a neutral periodic cell of the ideal crystal, of fixed size, at 0 K, with no zero-point energy or spin–orbit coupling. The learned potential PET-OMat-S 1.0 proposed starting structures, and gives none of the values. r²SCAN relaxed them with quicker settings: a 2×2×2 k-mesh, a smearing of 0.2 eV, coarser grids, larger cores for a host's late metals, and plane waves that fade out around 390 eV. r²SCAN's energies are single points at those structures, on a 5×5×5 mesh (interpolated from a coarser one) with that cutoff at 450 eV and a search for lower electronic and magnetic states, and are extrapolated from a smearing of 0.1 eV to none. PBEsol, RPBE and optB86b-vdW gave single points on the coarse mesh, with spin only where r²SCAN has moments and with those structures stretched to each one's own lattice, and take r²SCAN's correction for the mesh.", "search": "The potential found 32 forms and tried 68 paths between them. r²SCAN then made 18 relaxations, screened the saddles that could matter by single points, and made 4 climbing-image elastic bands, from bent starts. No saddle's vibrations were calculated. The search allows one vacancy, within 4.8 Å of the guest, and at most one host atom on a wrong site, so it leaves out clusters of vacancies. This is diffusion through the perfect lattice, while in a real film grain boundaries are often much faster.", "definitions": "The migration barrier is the highest saddle of the lowest path found on which the guest can travel without end, over the defect's lowest form. The pair has to travel as a whole, so the vacancy must also get round the guest, or leave it and come back. A binding energy is positive where the two attract. The activation energies are the highest saddle over the lone guest on its site, with and without the cost of making the vacancy, and hold at low temperature while few guests are paired. But where a vacancy costs less than the binding energy, most guests on these sites are paired in equilibrium, so the one with equilibrium vacancies counts from the pair, and equals the migration barrier. Clusters aren't allowed for. A guest that prefers another sort of site has to pay that difference too. A removed host atom goes to a reservoir at either of two limits. Each is where the host meets that pure element (hexagonal close-packed Ti; diamond-cubic Si) or, if that comes first, where the other element's vacancies cost nothing. Each method has its own limits, which are named as in r²SCAN. These are outer bounds, which ignore antisites, the host's other compounds and any that the guest would form. A relaxation volume is by how much the defect would swell the crystal at a fixed shape (which the bulk modulus also assumes), and directions are on the conventional cell's three axes.", "known_errors": "Against measurements, the main method's activation energies with equilibrium vacancies, taken at a pure element's chemical potential or midway between the two and not at these records' narrower limits, were 51% off on average (2.25 eV, and at worst 101% too high, for Mo in MoSi₂) for 10 cases in TiC, ZrC, NbC, NiAl, MoSi₂, TiSi₂, CoSi₂ and TiN, and 9 were too high. That misses our mark for the values. The other functionals erred alike. The cell's size and the search's limits explain a part. The rest, which wasn't tested, is probably that real samples are off stoichiometry, and diffuse by clusters of defects or along boundaries. So diffusion in a real film may be many decades faster. The barrier wasn't checked apart from the other terms. In tests, a final mesh 1.6 times as dense moved 9 barriers by 0.01 eV on average (0.4% of their size, and 0.03 eV at most), and 21 vacancies' formation energies by 0.03 eV on average (1.4% of their size, and 0.13 eV at most). Cells of twice the size moved 14 barriers by 0.09 eV on average (3.0% of their size, and 0.39 eV at most), and 12 vacancies' formation energies by 0.07 eV on average (2.3% of their size, and 0.29 eV at most). VASP in our DFT code's place moved 7 barriers by 0.01 eV on average (0.3% of their size, and 0.02 eV at most), and 4 vacancies' formation energies by 0.01 eV on average (0.3% of their size, and 0.02 eV at most). The search can miss a lower path or form. Of 53 routes that a test searched again, twice as hard and with other potentials, 4 ended with a saddle or a resting form over 0.1 eV lower, and 2 with one that much higher, by up to 23% of the barrier. Binding energies are less sure in proportion. The denser mesh moved 7 of them by 0.03 eV on average (9% of their size, and 0.06 eV at most), and the larger cells moved 10 by 0.04 eV (10%, and 0.14 eV at most).", "host": {"name": "C49 TiSi₂", "structure": "ZrSi₂ type (C49)", "space_group": "Cmcm (63)", "r²SCAN lattice constants, Å": [3.527, 13.514, 3.565], "r²SCAN bulk modulus, GPa": 139, "supercell": "120 sites, at least 13.2 Å from their images", "formation energy, eV per atom": {"r²SCAN": -0.55, "PBEsol": -0.67, "RPBE": -0.52, "optB86b-vdW": -0.57}, "r²SCAN mean Bader charges, e": {"Ti": 1.25, "Si": -0.62}, "r²SCAN chemical potentials, in eV from the pure elements'": {"Ti-rich (where Si vacancies cost nothing)": {"Ti": -0.25, "Si": -0.71}, "Si-rich": {"Ti": -1.66, "Si": 0.0}}}, "values": {"migration barrier, eV": {"r²SCAN": 1.18, "PBEsol": 1.16, "RPBE": 1.12, "optB86b-vdW": 1.06}, "vacancy's formation energy, eV": {"against pure Si": {"r²SCAN": 0.71, "PBEsol": 1.14, "RPBE": 0.69, "optB86b-vdW": 0.88}, "Ti-rich (where Si vacancies cost nothing)": {"r²SCAN": 0.0, "PBEsol": 0.14, "RPBE": 0.0, "optB86b-vdW": 0.03}, "Si-rich": {"r²SCAN": 0.71, "PBEsol": 1.14, "RPBE": 0.69, "optB86b-vdW": 0.88}}, "activation energy with equilibrium vacancies, eV": {"Ti-rich (where Si vacancies cost nothing)": {"r²SCAN": 1.39, "PBEsol": 1.47, "RPBE": 1.3, "optB86b-vdW": 1.26}, "Si-rich": {"r²SCAN": 2.09, "PBEsol": 2.48, "RPBE": 1.99, "optB86b-vdW": 2.11}}, "binding energy of the lowest pair, eV": {"r²SCAN": -0.21, "PBEsol": -0.18, "RPBE": -0.18, "optB86b-vdW": -0.18}, "activation energy at a fixed concentration of vacancies, eV": {"r²SCAN": 1.39, "PBEsol": 1.34, "RPBE": 1.3, "optB86b-vdW": 1.23}, "the path's highest hop that moves the guest": {"in which": "the guest moves 2.36 Å", "its top over the lowest pair, eV": {"r²SCAN": 1.18, "PBEsol": 1.16, "RPBE": 1.12, "optB86b-vdW": 1.06}}, "directions": "That barrier is for travel within the (0 1 0) plane or any equivalent. A vacancy that goes further than 4.8 Å from the guest wasn't tried, and might open more directions at that barrier.", "migration barrier in all three dimensions (an upper bound), eV": {"r²SCAN": 2.55, "PBEsol": 2.5, "RPBE": 2.35, "optB86b-vdW": 2.4}, "agreement": "r²SCAN, PBEsol, RPBE and optB86b-vdW put the migration barrier from 1.06 to 1.18 eV, a spread of 10% of r²SCAN's value."}, "rates": {"about": "Each is log₁₀ of a rate in s⁻¹, as ν exp(−E/kT) with that functional's energy. ν is 2.2 THz, the frequency in a sine-shaped well of the limiting hop's r²SCAN height, length and mass. That leaves out the entropy and the number of equivalent hops, which can add two or more decades, and an error of 0.1 eV is 0.75 decades at 400 °C.", "one pair's passages over the highest saddle": {"100 °C": {"r²SCAN": -3.5, "PBEsol": -3.3, "RPBE": -2.7, "optB86b-vdW": -2.0}, "400 °C": {"r²SCAN": 3.5, "PBEsol": 3.7, "RPBE": 4.0, "optB86b-vdW": 4.4}, "800 °C": {"r²SCAN": 6.8, "PBEsol": 6.9, "RPBE": 7.1, "optB86b-vdW": 7.4}}}, "the lowest form, in r²SCAN": {"form": "The guest is on a site of Si, 0.28 Å from its centre. Empty site: Si (4.6 Å from the guest).", "guest's nearest atoms' distances, Å": {"Si": [2.46, 2.47, 2.47, 2.48, 2.64, 2.69], "Ti": [2.6, 2.64, 2.9, 2.91]}, "guest's Bader charge, e": -1.07, "guest's Bader volume, Å³": 17.3, "guest's moment, μB": 0.0, "relaxation volume, Å³": -1.9, "atoms around the guest (x y z from it, Å)": "Si 1.72 0.29 1.74; Si -1.71 0.29 -1.76; Si 1.71 0.29 -1.76; Si -1.73 0.26 1.75; Ti -0.01 -1.75 1.92; Ti -0.01 -1.76 -1.97; Si 1.65 -2.06 -0.02; Si -1.67 -2.11 -0.01; Ti -1.79 2.28 -0.02; Ti 1.79 2.29 -0.02; Si 0.00 2.76 1.76; Si 0.00 2.77 -1.79"}, "the highest saddle, in r²SCAN": {"on a hop in which": "the guest moves 2.36 Å", "guest's nearest atoms' distances, Å": {"Si": [2.58, 2.58, 2.64, 2.64, 2.66, 2.66], "Ti": [2.59, 2.59]}, "guest's Bader charge, e": -0.75, "guest's Bader volume, Å³": 19.2, "guest's moment, μB": 0.0, "relaxation volume, Å³": -4.4, "atoms around the guest (x y z from it, Å)": "Si 0.82 -2.30 -0.83; Si -0.82 2.30 0.84; Ti 0.97 2.18 -0.99; Ti -0.97 -2.18 0.99; Si -2.52 -0.01 0.81; Si 2.52 0.01 -0.80; Si 0.79 0.03 -2.54; Si -0.79 -0.03 2.54; Ti -2.66 2.00 -0.90; Ti 2.66 -2.00 0.90; Ti -0.90 -1.98 -2.68; Ti 0.90 1.98 2.68"}, "path": {"about": "Energies here are r²SCAN's with the quicker settings, over form A, which is the lowest with the final ones. These hops can be repeated without end, and each round advances the guest by 1.76 Å along [1 0 0] on average.", "forms": {"A": {"energy, eV": 0.0, "form": "The guest is on a site of Si, 0.28 Å from its centre. Empty site: Si (4.6 Å from the guest)."}, "B": {"energy, eV": 0.42, "form": "The guest is on a site of Si, 0.25 Å from its centre. Empty site: Si (3.5 Å from the guest)."}, "C": {"energy, eV": 0.58, "form": "The guest is on a site of Si, 0.19 Å from its centre. Empty site: Si (2.4 Å from the guest)."}}, "hops": [{"from": "B", "to": "C", "in which": "an atom of Si moves 2.38 Å", "top, eV": 1.08}, {"from": "C", "to": "C", "in which": "the guest moves 2.36 Å", "top, eV": 1.14}, {"from": "C", "to": "B", "in which": "an atom of Si moves 2.38 Å", "top, eV": 1.08}]}, "run_times": ["r²SCAN relaxation of the perfect supercell, in our DFT code (120 atoms): 64 s on 16 vCPUs (AMD EPYC).", "r²SCAN single points at the full cutoff, on the fine mesh with a search for lower electronic states, and on the coarse mesh, in our DFT code, 9 runs (119 to 120 atoms): 28 to 35 s each on one H100.", "single points in PBEsol, RPBE, optB86b-vdW, in our DFT code, 4 runs (119 to 120 atoms): 9 to 28 s each on one H100.", "relaxations of a reference crystal or molecule in each functional, in our DFT code, 8 runs (1 to 8 atoms): 6 to 66 s each on 8 vCPUs (AMD EPYC).", "a search for forms and paths with the learned potential PET-OMat-S 1.0, which only proposes structures (119 atoms): 447 s on 8 vCPUs (Intel Xeon).", "a stretch of the search for the lowest path, which is many r²SCAN relaxations and elastic bands, in our DFT code (119 atoms): 141 s on one H100.", "a search for single sites' forms with the learned potential PET-OMat-S 1.0, which only proposes structures, 2 runs (119 to 120 atoms): 101 to 196 s each on 4 vCPUs (AMD EPYC, Intel Xeon).", "r²SCAN relaxations of one site, in our DFT code, 2 runs (119 to 120 atoms): 323 to 369 s each on 8 vCPUs (AMD EPYC, AMD EPYC 9755)."]}